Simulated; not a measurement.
{"formula": "AgAuZn6", "space_group": "R-3", "property": "relaxed structure and formation energy", "method": {"name": "r²SCAN", "program": "dft", "known_error": "On alloys and other crystals with few anions or none in our tests, it missed measured formation enthalpies by 0.05 eV per atom and volumes by 1.5% on average. Its competing phases and elements may have used any of our builds. Put on one zero, their energies agreed within 0.13 meV per atom in nine of ten, but about one magnetic run in fifty ended in another state."}, "notes": ["A learned potential took the relaxation's first steps, and DFT finished it. No distortion of lower symmetry was looked for, except any that an order of spins or orbitals brings, so the crystal may be unstable against one.", "The values with spin–orbit coupling rest on a further run, with no atom moved. All the others leave it out.", "The hull is built from a list of measured and predicted phases of these elements, in the same method. Most of those were relaxed by a learned potential and then loosely by DFT, which in a few left the potential's cell as it was.", "In our tests the cohesive energies of 22 transition metals missed by 0.4 eV per atom on average, and a compound carries its elements' errors in proportion.", "The states at the Fermi level are averaged over about 0.1 eV.", "The formation energy is relative to fcc Ag, fcc Au and hcp Zn."], "caution": "Some of these results are doubtful; see the notes after them.", "structure": {"cell": {"a": 7.371, "c": 7.71}, "sites": [["Ag", "3a", 0, 0, 0], ["Au", "3b", 0, 0, 0.5], ["Zn", "18f", 0.0019, 0.2888, 0.7482]], "relaxed_in": "r²SCAN", "before_relaxation": {"source": "a calculated one from the Alexandria database", "space_group": "P-1", "cell": {"a": 5.004, "b": 5.027, "c": 5.091, "alpha": 93.88, "beta": 95.18, "gamma": 95.09}, "sites": [["Ag", "1a", 0, 0, 0], ["Au", "1h", 0.5, 0.5, 0.5], ["Zn", "2i", 0.0282, 0.4706, 0.7508], ["Zn", "2i", 0.2501, 0.9667, 0.5383], ["Zn", "2i", 0.4671, 0.7495, 0.0298]]}}, "values": {"formation_energy_eV_per_atom": -0.075, "energy_above_hull_meV_per_atom": 35, "cohesive_energy_eV_per_atom": 1.97, "band_gap_eV": 0.0, "states_at_fermi_level_per_eV_per_atom": 0.23, "unenhanced_sommerfeld_coefficient_mJ_per_K2_per_mol_of_atoms": 0.53, "density_g_per_cm3": 9.57, "volume_Å3_per_atom": 15.12, "magnetic_order": "none", "formation_energy_with_spin_orbit_eV_per_atom": -0.079, "band_gap_with_spin_orbit_eV": 0.0, "states_at_fermi_level_with_spin_orbit_per_eV_per_atom": 0.23, "dimensions_of_bonding": 3, "is_polar": false, "nearest_neighbours_Å": {"Zn–Zn": 2.54, "Ag–Zn": 2.71, "Au–Zn": 2.73}, "neighbours": {"Ag": "12 Zn (6 at 2.71 and 6 at 2.88 Å) [distorted icosahedron]", "Au": "12 Zn (6 at 2.73 and 6 at 2.86 Å) [distorted icosahedron]", "Zn": "8 Zn at 2.54 to 2.96 Å, 2 Ag at 2.71 and 2.88 Å and 2 Au at 2.73 and 2.86 Å"}, "shortest_distances_of_other_pairs_Å": {"Ag–Au": 3.85}, "lowest_mixture_of_other_formulas": [{"formula": "AuZn3", "space_group": "Pm-3n", "share_of_atoms": 0.5, "formation_energy_eV_per_atom": -0.18, "structure_is_from": "the Materials Project"}, {"formula": "AgZn2", "space_group": "Fd-3m", "share_of_atoms": 0.25, "formation_energy_eV_per_atom": -0.048, "structure_is_by_analogy": true}, {"formula": "AgZn5", "space_group": "P-62m", "share_of_atoms": 0.25, "formation_energy_eV_per_atom": -0.032, "structure_is_from": "OQMD"}], "energy_above_that_mixture_meV_per_atom": 35}, "notes_on_the_results": {"notes": ["The crystal's relaxation began in space group P-1 with 8 atoms in the primitive cell, and ended within 0.03 Å of the higher symmetry of space group R-3.", "Another structure of this formula, one from Alexandria in space group P-6m2, lies 19 meV per atom below the crystal. That structure has a formation energy of −0.094 eV per atom and 14.8 Å³ per atom, and is listed with 8 atoms in its primitive cell. On its own mesh of k-points, that structure's gap is zero in r²SCAN.", "No lower state came from starting with parallel spins."]}, "run_times": {"relaxation_and_ground_state": ["The learned potential PET-MAD, first guess at the structure, which DFT may not use (8 atoms): 11 s on 4 vCPUs (AMD EPYC).", "r²SCAN single point, 2 runs (8 atoms): 18 s (90 k-points, spin-polarised) and 18 s (288 k-points, light settings) on 4 vCPUs (Intel Xeon).", "r²SCAN single point, 2 runs (8 atoms, 288 k-points, spin-polarised, light settings): 6 to 9 s each on 16 vCPUs (AMD EPYC).", "r²SCAN relaxation, 2 runs (8 atoms): 17 s (770 k-points, 6 steps) and 22 s (320 k-points, 7 steps) on 16 vCPUs.", "r²SCAN single point with band energies (8 atoms, 392 k-points, bands at 985 k-points): 16 s on 16 vCPUs (AMD EPYC).", "r²SCAN single point with density of states (8 atoms, 180 k-points, 1,440-point k-mesh for the density of states): 7 s on 16 vCPUs (AMD EPYC).", "r²SCAN+SOC single point with density of states (8 atoms, 180 k-points, 1,440-point k-mesh for the density of states): 39 s on 16 vCPUs (AMD EPYC).", "Together these used 34 vCPU-minutes."]}}